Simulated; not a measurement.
{"formula": "Sc2ZrRu", "space_group": "Imm2", "property": "orbital make-up of the electronic states", "method": {"name": "r²SCAN, with Löwdin's projections of the states", "program": "our DFT code", "known_error": "In our tests on 61 crystals, our DFT code and VASP agreed within 0.05 eV on a centre and 1 point on a share nine times in ten, but another choice of orbitals often changes a share by 10 to 60% of itself, and typically moves a centre by 0.1 eV, or by 0.3 for an early metal's d and 0.7 for a metal's p."}, "notes": ["Our DFT code projects the states on free atoms' orbitals, made orthogonal by Löwdin's method, and our own script averages over energy, so counts and shares are approximate.", "A shell's centre is the mean energy of the middle 80% of its filled states, over all its element's atoms, and its marks are the means around their 10% and 90% points. Its count includes its share of the bonds, so a formally empty shell has one too.", "Energies are from the Fermi level, and states are counted down to −12 eV, or −17 for Sc 3d and Zr 4d. A shell may have gaps between its marks, so its centre is a mean and needn't be a level. Weight in a distant band can pull a mark far out, and the centre too.", "Densities of states are of both spins, and are converged to about 5%, except beside narrow peaks and in dips. Those at the Fermi level are averaged over about 0.1 eV, so beside a steep edge they take in its tail.", "The rest of the states lies in shells that aren't named, such as most elements' outer s, or in no orbital, as between the atoms. Most metals' empty p shells aren't projected on, so their neighbours' counts and shares take in part of that weight.", "The d shell of Sc is wide enough to take in part of the neighbours' states, so its weight in the filled states and at the Fermi level can be too high."], "structure": {"cell": {"a": 3.354, "b": 4.923, "c": 9.862}, "sites": [["Sc", "2a", 0, 0, 0], ["Sc", "2b", 0, 0.5, 0.2057], ["Zr", "2a", 0, 0, 0.4132], ["Ru", "2b", 0, 0.5, 0.7103]], "relaxed_in": "r²SCAN", "starting_structure": "a calculated one from the Alexandria database"}, "values": {"filled_shells": {"Sc 3d": {"electrons_per_atom": 1.8, "centre_eV": -1.46, "lower_mark_eV": -3.0, "upper_mark_eV": -0.3}, "Zr 4d": {"electrons_per_atom": 3.2, "centre_eV": -1.72, "lower_mark_eV": -3.2, "upper_mark_eV": -0.3}, "Ru 4d": {"electrons_per_atom": 7.5, "centre_eV": -2.34, "lower_mark_eV": -3.3, "upper_mark_eV": -1.3}}, "states_at_the_fermi_level_per_eV_per_atom": 0.75, "mean_states_per_eV_per_atom_in_ranges_from_the_fermi_level": {"−1.5 to 0 eV": 0.89, "−0.3 to 0 eV": 0.76, "0 to 0.3 eV": 0.69, "0 to 1.5 eV": 0.91}, "shares_at_the_fermi_level_percent": {"Sc 3d": 49, "Zr 4d": 28, "Ru 4d": 7, "the rest": 16}, "states_at_the_fermi_level_per_eV_per_atom_of_its_element": {"Sc 3d": 0.73, "Zr 4d": 0.85, "Ru 4d": 0.21}}, "ground_state": {"method": "r²SCAN", "program": "our DFT code", "energy_above_hull_meV_per_atom": 19, "magnetic_order": "none"}, "notes_on_the_results": {"notes": ["Within 1.5 eV of the Fermi level the density of states, per eV and atom and averaged over about 0.1 eV, is highest (1.58) at the upper end of that range. Within 1.5 eV of the Fermi level it is lowest (0.52) at +0.50 eV."]}, "run_times": {"this_property": ["Our DFT code, r²SCAN single point with density of states (4 atoms, 11×11×11 k-mesh, 21×21×21 k-mesh for the density of states): 29 s on 16 vCPUs (AMD EPYC)."]}}